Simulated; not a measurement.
{"formula": "MgPd3B", "space_group": "Cm", "property": "electric field gradients and quadrupole couplings", "method": {"name": "r²SCAN", "program": "our DFT code", "known_error": "In our tests on 74 crystals, 83 quadrupole couplings of various elements lay typically 10% from the measured ones, and within 25% four times in five, though small ones can be far off."}, "notes": ["The gradients are for atoms at rest. Vzz is the tensor's principal value of largest size. A coupling is the size of eQVzz/h, for the isotope's tabulated quadrupole moment Q (Stone, IAEA, INDC(NDS)-0833, 2021). A site's number counts its element's sites in the structure's order."], "caution": "Some of these results are doubtful; see the notes after them.", "values": {"sites": {"Mg1": {"Vzz_1e21_V_per_m2": -0.99, "asymmetry": 0.59, "isotope": "25Mg", "quadrupole_coupling_size_MHz": 4.77, "highest_NQR_line_MHz": 1.35}, "Mg2": {"Vzz_1e21_V_per_m2": -0.89, "asymmetry": 0.87, "isotope": "25Mg", "quadrupole_coupling_size_MHz": 4.3, "highest_NQR_line_MHz": 1.16}, "Pd1": {"Vzz_1e21_V_per_m2": 3.21, "asymmetry": 0.23, "isotope": "105Pd", "quadrupole_coupling_size_MHz": 51.2, "highest_NQR_line_MHz": 15.2}, "Pd2": {"Vzz_1e21_V_per_m2": 4.53, "asymmetry": 0.19, "isotope": "105Pd", "quadrupole_coupling_size_MHz": 72.2, "highest_NQR_line_MHz": 21.5}, "Pd3": {"Vzz_1e21_V_per_m2": 6.65, "asymmetry": 0.32, "isotope": "105Pd", "quadrupole_coupling_size_MHz": 106, "highest_NQR_line_MHz": 31.2}, "Pd4": {"Vzz_1e21_V_per_m2": -5.91, "asymmetry": 0.56, "isotope": "105Pd", "quadrupole_coupling_size_MHz": 94.3, "highest_NQR_line_MHz": 26.8}, "B": {"Vzz_1e21_V_per_m2": 0.54, "asymmetry": 0.08, "Vzz_axis": "at 84° to its shortest bond (to Pd)", "isotope": "11B", "quadrupole_coupling_size_MHz": 0.53, "highest_NQR_line_MHz": 0.265}}}, "structure": {"cell": {"a": 8.196, "b": 7.89, "c": 5.58, "beta": 129.05}, "sites": [["Mg", "2a", 0, 0, 0], ["Mg", "2a", 0.4523, 0, 0.9987], ["Pd", "2a", 0.0477, 0, 0.5398], ["Pd", "2a", 0.3995, 0, 0.4744], ["Pd", "4b", 0.2088, 0.3092, 0.4998], ["Pd", "4b", 0.2468, 0.2867, 0.0371], ["B", "4b", 0.4844, 0.2526, 0.5706]], "relaxed_in": "r²SCAN", "starting_structure": "a calculated one from the Alexandria database"}, "ground_state": {"method": "r²SCAN", "program": "our DFT code", "energy_above_hull_meV_per_atom": 58, "magnetic_order": "none"}, "notes_on_the_results": {"notes": ["Among the atoms of B, Vzz lies along 2 different directions.", "By Löwdin's projections, B's p orbital along the axis of Vzz holds 0.83 electrons, and the two across it 0.89 each on average. These counts move charge from anions to cations, so they compare only between sites with like neighbours, and to about 0.03 electron. In our tests an imbalance of under 0.2 electron followed the gradient poorly.", "The gradient at Pd1, Pd2, Pd3 and Pd4 is what is left of large parts that cancel. In our repeats of gradients over 0.3 × 10²¹ V/m² that passed our other checks, our DFT code's and VASP's sizes differed by over a quarter at 3 of 36 sites of Pd and 12 of 55 of Pt.", "At Mg1, Mg2, Pd1, Pd2, Pd3 and Pd4, a coarser mesh of k-points may change the gradient by up to a quarter, or by 0.04 × 10²¹ V/m² where it is small.", "Where the asymmetry is near 1, Vzz's sign and axis say little."]}, "run_times": {"this_property": ["Our DFT code, r²SCAN single point with electric field gradients, 2 runs (10 atoms): 44 s (1,452 k-points) and 1.7 min (2,925 k-points) on 16 vCPUs (Intel Xeon).", "Our DFT code, r²SCAN single point (10 atoms, 648 k-points): 36 s on 16 vCPUs (Intel Xeon).", "Together these used 48 vCPU-minutes."]}}